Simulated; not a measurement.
{"material": "amorphous Ga₀.₉Y₀.₁O₁.₂₉N₀.₁₄ on GaN", "family": "amorphous insulators on GaN and silicon carbide", "design": {"channel": "GaN", "host": "Ga", "guest": "Y", "share": 0.1, "nitrogen": 0.1}, "what": "one periodic stack of amorphous Ga₀.₉Y₀.₁O₁.₂₉N₀.₁₄ and GaN(0001), with two interfaces", "formula": "Ga167Y5H18N128O75", "method": "Quenched from the melt with the learned potential PET-MAD, and partly relaxed in r²SCAN with the channel's inner planes held. The barriers use this stack's line-up, HSE06 edges for the channel, and dielectric-dependent PBE0 edges for the vibrating glass. The channel is two mirrored halves, whose backs are capped with hydrogen and face each other across a gap.", "check_against_measurements": {"summary": "Barriers for holes were compared with 18 photoemission values from three groups, mostly of simple oxides on GaN. A change of insulator within one group's values was 0.63 eV off, against 1.03 eV for predicting no change, but among the metal oxides alone it was hardly better than predicting no change. Barriers for electrons failed the same check (1.6 eV off, no better than no change), and oxynitrides, the interface's own dipole and the other properties are unchecked.", "properties": {"barrier for holes": {"bar": "missed, with an error in a change of 0.63 eV, where 0.5 was allowed and predicting no change gives 1.03", "least_change_taken_as_resolved": "0.65 eV"}}, "failed": {"barrier for electrons": "an error in a change of 1.63 eV, against a bar of 0.50 and 1.60 for predicting no change"}}, "known_limit": "Against 12 measured cases on GaN and SiC, ten of this method's conduction edges were within about 0.8 eV, as often high as low. MgO's was about 3 eV too low, and that of an oxide of Al and Ti 1.5 eV too high. So a change in the barrier for electrons between insulators was no better than predicting none.", "caveats": ["By our own rule, a cell is partly crystallised if its cations' strongest Bragg peak is over half a perfect crystal's. Glassy ones have 0.15 to 0.4 of it, and some lie between.", "The hybrid's gaps of these glasses can miss those of real films by about 2 eV either way. Silica's is 9.9 eV against a measured 8.9 (Afanas'ev and Stesmans, 2000), and MgO's barriers on GaN are 2.3 eV for holes and 0.1 for electrons, against a measured 1.2 and 2.8 (Supardan and colleagues, 2019)."], "against_photoemission": "This very pair wasn't compared. In the check's Ga₂O₃ on GaN, the insulator's conduction edge over the channel's valence edge is 0.38 eV below one group's measured value, and the barrier for holes is within 0.1 eV of one group's measured value. Nitrogen moves the valence edge, and this design may miss by another amount.", "quench_ps": 13.8, "partly_crystallised": false, "strongest_bragg_peak_of_the_cations": 0.139, "barriers_ev": {"electrons": 0.719, "holes": 0.578}, "r2scan_gap_at_one_k_point_ev": 1.411, "largest_force_left_ev_angstrom": 0.096, "structure_from_learned_potential": {"lattice_angstrom": [[9.567, 5.524, 0.0], [-9.567, 5.524, 0.0], [0.0, 0.0, 46.487]], "sites_fractional": [["Ga", 0.9942, 0.4933, 0.6025], ["Ga", 0.1634, 0.8251, 0.6036], ["Ga", 0.0002, 0.9968, 0.6037], ["Ga", 0.1647, 0.3306, 0.6032], ["Ga", 0.3313, 0.6586, 0.601], ["Ga", 0.3335, 0.1658, 0.6027], ["Ga", 0.498, 0.4967, 0.6028], ["Ga", 0.6599, 0.826, 0.6037], ["Ga", 0.4986, 0.9972, 0.6024], ["Ga", 0.6643, 0.3266, 0.6056], ["Ga", 0.8301, 0.6609, 0.6033], ["Ga", 0.8267, 0.1539, 0.6061], ["N", 0.1628, 0.6598, 0.5892], ["N", 0.3298, 0.9961, 0.5901], ["N", 0.1648, 0.1642, 0.5896], ["N", 0.3305, 0.4929, 0.5884], ["N", 0.4966, 0.8291, 0.5886], ["N", 0.5005, 0.3308, 0.59], ["N", 0.6649, 0.6629, 0.59], ["N", 0.831, 0.9919, 0.5906], ["N", 0.6674, 0.1613, 0.5901], ["N", 0.8286, 0.4937, 0.5897], ["N", 0.9987, 0.8295, 0.5903], ["N", 0.9931, 0.3235, 0.5913], ["Ga", 0.1662, 0.6661, 0.5474], ["Ga", 0.3329, 0.9995, 0.5478], ["Ga", 0.1665, 0.1664, 0.5477], ["Ga", 0.3331, 0.4989, 0.547], ["Ga", 0.5, 0.8332, 0.5472], ["Ga", 0.5008, 0.3331, 0.5479], ["Ga", 0.6666, 0.6665, 0.5478], ["Ga", 0.833, 0.9992, 0.5482], ["Ga", 0.6675, 0.1665, 0.5481], ["Ga", 0.8321, 0.4988, 0.5479], ["Ga", 0.9999, 0.833, 0.548], ["Ga", 0.9986, 0.3313, 0.5483], ["N", 0.0, 0.5, 0.5339], ["N", 0.1667, 0.8333, 0.5339], ["N", 0.0, 0.0, 0.5339], ["N", 0.1667, 0.3333, 0.5339], ["N", 0.3333, 0.6667, 0.5339], ["N", 0.3333, 0.1667, 0.5339], ["N", 0.5, 0.5, 0.5339], ["N", 0.6667, 0.8333, 0.5339], ["N", 0.5, 0.0, 0.5339], ["N", 0.6667, 0.3333, 0.5339], ["N", 0.8333, 0.6667, 0.5339], ["N", 0.8333, 0.1667, 0.5339], ["Ga", 0.0, 0.5, 0.4918], ["Ga", 0.1667, 0.8333, 0.4918], ["Ga", 0.0, 0.0, 0.4918], ["Ga", 0.1667, 0.3333, 0.4918], ["Ga", 0.3333, 0.6667, 0.4918], ["Ga", 0.3333, 0.1667, 0.4918], ["Ga", 0.5, 0.5, 0.4918], ["Ga", 0.6667, 0.8333, 0.4918], ["Ga", 0.5, 0.0, 0.4918], ["Ga", 0.6667, 0.3333, 0.4918], ["Ga", 0.8333, 0.6667, 0.4918], ["Ga", 0.8333, 0.1667, 0.4918], ["N", 0.1667, 0.6667, 0.4781], ["N", 0.3333, 1.0, 0.4781], ["N", 0.1667, 0.1667, 0.4781], ["N", 0.3333, 0.5, 0.4781], ["N", 0.5, 0.8333, 0.4781], ["N", 0.5, 0.3333, 0.4781], ["N", 0.6667, 0.6667, 0.4781], ["N", 0.8333, 1.0, 0.4781], ["N", 0.6667, 0.1667, 0.4781], ["N", 0.8333, 0.5, 0.4781], ["N", 0.0, 0.8333, 0.4781], ["N", 1.0, 0.3333, 0.4781], ["Ga", 0.1667, 0.6667, 0.436], ["Ga", 0.3333, 1.0, 0.436], ["Ga", 0.1667, 0.1667, 0.436], ["Ga", 0.3333, 0.5, 0.436], ["Ga", 0.5, 0.8333, 0.436], ["Ga", 0.5, 0.3333, 0.436], ["Ga", 0.6667, 0.6667, 0.436], ["Ga", 0.8333, 1.0, 0.436], ["Ga", 0.6667, 0.1667, 0.436], ["Ga", 0.8333, 0.5, 0.436], ["Ga", 0.0, 0.8333, 0.436], ["Ga", 1.0, 0.3333, 0.436], ["N", 0.0, 0.5, 0.4222], ["N", 0.1667, 0.8333, 0.4222], ["N", 0.0, 0.0, 0.4222], ["N", 0.1667, 0.3333, 0.4222], ["N", 0.3333, 0.6667, 0.4222], ["N", 0.3333, 0.1667, 0.4222], ["N", 0.5, 0.5, 0.4222], ["N", 0.6667, 0.8333, 0.4222], ["N", 0.5, 0.0, 0.4222], ["N", 0.6667, 0.3333, 0.4222], ["N", 0.8333, 0.6667, 0.4222], ["N", 0.8333, 0.1667, 0.4222], ["Ga", 0.0, 0.5, 0.3801], ["Ga", 0.1667, 0.8333, 0.3801], ["Ga", 0.0, 0.0, 0.3801], ["Ga", 0.1667, 0.3333, 0.3801], ["Ga", 0.3333, 0.6667, 0.3801], ["Ga", 0.3333, 0.1667, 0.3801], ["Ga", 0.5, 0.5, 0.3801], ["Ga", 0.6667, 0.8333, 0.3801], ["Ga", 0.5, 0.0, 0.3801], ["Ga", 0.6667, 0.3333, 0.3801], ["Ga", 0.8333, 0.6667, 0.3801], ["Ga", 0.8333, 0.1667, 0.3801], ["N", 0.1667, 0.6667, 0.3663], ["N", 0.3333, 1.0, 0.3663], ["N", 0.1667, 0.1667, 0.3663], ["N", 0.3333, 0.5, 0.3663], ["N", 0.5, 0.8333, 0.3663], ["N", 0.5, 0.3333, 0.3663], ["N", 0.6667, 0.6667, 0.3663], ["N", 0.8333, 1.0, 0.3663], ["N", 0.6667, 0.1667, 0.3663], ["N", 0.8333, 0.5, 0.3663], ["N", 0.0, 0.8333, 0.3663], ["N", 1.0, 0.3333, 0.3663], ["H", 0.3333, 1.0, 0.3444], ["H", 0.1667, 0.1667, 0.3444], ["H", 0.3333, 0.5, 0.3444], ["H", 0.5, 0.8333, 0.3444], ["H", 0.6667, 0.6667, 0.3444], ["H", 0.6667, 0.1667, 0.3444], ["H", 0.8333, 0.5, 0.3444], ["H", 0.0, 0.8333, 0.3444], ["H", 1.0, 0.3333, 0.3444], ["Ga", 0.9984, 0.5014, 0.9985], ["Ga", 0.1706, 0.8367, 0.9996], ["Ga", 0.0085, 0.0056, 0.0018], ["Ga", 0.1709, 0.3382, 0.002], ["Ga", 0.3369, 0.672, 0.0015], ["Ga", 0.3394, 0.1712, 0.9996], ["Ga", 0.5055, 0.5084, 0.0008], ["Ga", 0.679, 0.8448, 0.998], ["Ga", 0.504, 0.0011, 1.0], ["Ga", 0.6669, 0.3316, 0.0008], ["Ga", 0.8336, 0.6686, 0.9995], ["Ga", 0.8379, 0.1702, 0.0011], ["N", 0.1659, 0.6675, 0.013], ["N", 0.3378, 0.0025, 0.0138], ["N", 0.1746, 0.1733, 0.0143], ["N", 0.3375, 0.5053, 0.0144], ["N", 0.5077, 0.8368, 0.0133], ["N", 0.503, 0.3394, 0.0135], ["N", 0.6716, 0.675, 0.0136], ["N", 0.8416, 0.0061, 0.0144], ["N", 0.6691, 0.1658, 0.0142], ["N", 0.8336, 0.5019, 0.0133], ["N", 0.0026, 0.8335, 0.0133], ["N", 0.0027, 0.3381, 0.0139], ["Ga", 0.1659, 0.6665, 0.0555], ["Ga", 0.334, 0.0003, 0.0557], ["Ga", 0.1682, 0.1676, 0.0562], ["Ga", 0.3342, 0.5008, 0.0563], ["Ga", 0.5019, 0.8342, 0.0556], ["Ga", 0.5002, 0.334, 0.0558], ["Ga", 0.6677, 0.6684, 0.0556], ["Ga", 0.8339, 0.0003, 0.0561], ["Ga", 0.6668, 0.1662, 0.0561], ["Ga", 0.8337, 0.5005, 0.0555], ["Ga", 0.0002, 0.8327, 0.0557], ["Ga", 0.0001, 0.3342, 0.0559], ["N", 0.0, 0.5, 0.0696], ["N", 0.1667, 0.8333, 0.0696], ["N", 0.0, 0.0, 0.0696], ["N", 0.1667, 0.3333, 0.0696], ["N", 0.3333, 0.6667, 0.0696], ["N", 0.3333, 0.1667, 0.0696], ["N", 0.5, 0.5, 0.0696], ["N", 0.6667, 0.8333, 0.0696], ["N", 0.5, 0.0, 0.0696], ["N", 0.6667, 0.3333, 0.0696], ["N", 0.8333, 0.6667, 0.0696], ["N", 0.8333, 0.1667, 0.0696], ["Ga", 0.0, 0.5, 0.1117], ["Ga", 0.1667, 0.8333, 0.1117], ["Ga", 0.0, 0.0, 0.1117], ["Ga", 0.1667, 0.3333, 0.1117], ["Ga", 0.3333, 0.6667, 0.1117], ["Ga", 0.3333, 0.1667, 0.1117], ["Ga", 0.5, 0.5, 0.1117], ["Ga", 0.6667, 0.8333, 0.1117], ["Ga", 0.5, 0.0, 0.1117], ["Ga", 0.6667, 0.3333, 0.1117], ["Ga", 0.8333, 0.6667, 0.1117], ["Ga", 0.8333, 0.1667, 0.1117], ["N", 0.1667, 0.6667, 0.1255], ["N", 0.3333, 1.0, 0.1255], ["N", 0.1667, 0.1667, 0.1255], ["N", 0.3333, 0.5, 0.1255], ["N", 0.5, 0.8333, 0.1255], ["N", 0.5, 0.3333, 0.1255], ["N", 0.6667, 0.6667, 0.1255], ["N", 0.8333, 1.0, 0.1255], ["N", 0.6667, 0.1667, 0.1255], ["N", 0.8333, 0.5, 0.1255], ["N", 0.0, 0.8333, 0.1255], ["N", 1.0, 0.3333, 0.1255], ["Ga", 0.1667, 0.6667, 0.1676], ["Ga", 0.3333, 1.0, 0.1676], ["Ga", 0.1667, 0.1667, 0.1676], ["Ga", 0.3333, 0.5, 0.1676], ["Ga", 0.5, 0.8333, 0.1676], ["Ga", 0.5, 0.3333, 0.1676], ["Ga", 0.6667, 0.6667, 0.1676], ["Ga", 0.8333, 1.0, 0.1676], ["Ga", 0.6667, 0.1667, 0.1676], ["Ga", 0.8333, 0.5, 0.1676], ["Ga", 0.0, 0.8333, 0.1676], ["Ga", 1.0, 0.3333, 0.1676], ["N", 0.0, 0.5, 0.1814], ["N", 0.1667, 0.8333, 0.1814], ["N", 0.0, 0.0, 0.1814], ["N", 0.1667, 0.3333, 0.1814], ["N", 0.3333, 0.6667, 0.1814], ["N", 0.3333, 0.1667, 0.1814], ["N", 0.5, 0.5, 0.1814], ["N", 0.6667, 0.8333, 0.1814], ["N", 0.5, 0.0, 0.1814], ["N", 0.6667, 0.3333, 0.1814], ["N", 0.8333, 0.6667, 0.1814], ["N", 0.8333, 0.1667, 0.1814], ["Ga", 0.0, 0.5, 0.2235], ["Ga", 0.1667, 0.8333, 0.2235], ["Ga", 0.0, 0.0, 0.2235], ["Ga", 0.1667, 0.3333, 0.2235], ["Ga", 0.3333, 0.6667, 0.2235], ["Ga", 0.3333, 0.1667, 0.2235], ["Ga", 0.5, 0.5, 0.2235], ["Ga", 0.6667, 0.8333, 0.2235], ["Ga", 0.5, 0.0, 0.2235], ["Ga", 0.6667, 0.3333, 0.2235], ["Ga", 0.8333, 0.6667, 0.2235], ["Ga", 0.8333, 0.1667, 0.2235], ["N", 0.1667, 0.6667, 0.2372], ["N", 0.3333, 1.0, 0.2372], ["N", 0.1667, 0.1667, 0.2372], ["N", 0.3333, 0.5, 0.2372], ["N", 0.5, 0.8333, 0.2372], ["N", 0.5, 0.3333, 0.2372], ["N", 0.6667, 0.6667, 0.2372], ["N", 0.8333, 1.0, 0.2372], ["N", 0.6667, 0.1667, 0.2372], ["N", 0.8333, 0.5, 0.2372], ["N", 0.0, 0.8333, 0.2372], ["N", 1.0, 0.3333, 0.2372], ["H", 0.3333, 1.0, 0.2592], ["H", 0.1667, 0.1667, 0.2592], ["H", 0.3333, 0.5, 0.2592], ["H", 0.5, 0.8333, 0.2592], ["H", 0.6667, 0.6667, 0.2592], ["H", 0.6667, 0.1667, 0.2592], ["H", 0.8333, 0.5, 0.2592], ["H", 0.0, 0.8333, 0.2592], ["H", 1.0, 0.3333, 0.2592], ["Ga", 0.029, 0.746, 0.8236], ["Ga", 0.556, 0.221, 0.8192], ["N", 0.3132, 0.3646, 0.8066], ["Y", 0.4323, 0.9365, 0.7213], ["O", 0.2479, 0.2177, 0.6934], ["O", 0.6272, 0.8088, 0.6431], ["Ga", 0.3581, 0.7922, 0.7791], ["Ga", 0.4755, 0.6513, 0.6662], ["O", 0.1741, 0.4105, 0.7417], ["O", 0.5021, 0.5462, 0.961], ["O", 0.3487, 0.0332, 0.9152], ["O", 0.8984, 0.6853, 0.8576], ["O", 0.0854, 0.9276, 0.8112], ["Y", 0.8092, 0.8149, 0.7841], ["Ga", 0.2802, 0.9642, 0.8252], ["O", 0.5058, 0.4725, 0.8605], ["Ga", 0.3281, 0.8055, 0.6558], ["Ga", 0.668, 0.6921, 0.9432], ["O", 0.6404, 0.1317, 0.9148], ["O", 0.2061, 0.4547, 0.8542], ["O", 0.7844, 0.342, 0.701], ["Ga", 0.6976, 0.0462, 0.7754], ["Ga", 0.8528, 0.5075, 0.7251], ["O", 0.5222, 0.9369, 0.7619], ["O", 0.1927, 0.8513, 0.9593], ["O", 0.719, 0.4854, 0.7519], ["O", 0.7768, 0.8815, 0.8561], ["O", 0.4138, 0.9405, 0.8456], ["O", 0.3479, 0.16, 0.9602], ["O", 0.8405, 0.4287, 0.8893], ["O", 0.0523, 0.9658, 0.9114], ["O", 0.2894, 0.2445, 0.8913], ["Y", 0.0167, 0.2139, 0.7641], ["N", 0.906, 0.6584, 0.6972], ["Ga", 0.2794, 0.6458, 0.843], ["O", 0.1767, 0.957, 0.697], ["Ga", 0.0068, 0.6489, 0.6639], ["O", 0.3548, 0.4846, 0.6906], ["O", 0.6771, 0.1746, 0.8019], ["O", 0.1707, 0.3413, 0.6438], ["Ga", 0.1948, 0.3382, 0.7087], ["O", 0.9943, 0.2601, 0.8078], ["Ga", 0.506, 0.1716, 0.9373], ["O", 0.304, 0.0087, 0.7457], ["Ga", 0.3251, 0.2419, 0.7813], ["O", 0.0283, 0.0126, 0.6444], ["O", 0.6325, 0.6958, 0.6918], ["Y", 0.7816, 0.4755, 0.9328], ["Ga", 0.3356, 0.3414, 0.6606], ["O", 0.0337, 0.3265, 0.9084], ["O", 0.3777, 0.1322, 0.8052], ["O", 0.3338, 0.6779, 0.9611], ["O", 0.9847, 0.8387, 0.7507], ["N", 0.7189, 0.875, 0.9564], ["Ga", 0.7916, 0.7441, 0.8741], ["O", 0.6247, 0.6647, 0.8134], ["O", 0.5956, 0.396, 0.8056], ["Ga", 0.1812, 0.3458, 0.8879], ["Ga", 0.9434, 0.5367, 0.8591], ["Ga", 0.1838, 0.9995, 0.6588], ["O", 0.3227, 0.1728, 0.643], ["O", 0.8111, 0.0986, 0.6462], ["Ga", 0.5804, 0.7971, 0.8276], ["O", 0.792, 0.1741, 0.8583], ["O", 0.299, 0.7239, 0.7423], ["Ga", 0.3385, 0.9226, 0.8819], ["Ga", 0.1492, 0.94, 0.771], ["O", 0.6629, 0.7306, 0.7472], ["Ga", 0.0027, 0.3371, 0.9451], ["Ga", 0.9984, 0.8471, 0.712], ["Ga", 0.7042, 0.2415, 0.8824], ["O", 0.34, 0.5031, 0.9078], ["O", 0.2325, 0.8412, 0.7924], ["Ga", 0.8702, 0.0657, 0.8699], ["O", 0.1262, 0.5728, 0.6904], ["Ga", 0.8418, 0.2595, 0.8225], ["O", 0.6577, 0.2901, 0.6431], ["Ga", 0.4943, 0.4822, 0.8201], ["Ga", 0.1959, 0.0087, 0.9405], ["Ga", 0.1451, 0.0709, 0.8777], ["Ga", 0.6185, 0.2902, 0.6801], ["Ga", 0.9487, 0.0845, 0.67], ["O", 0.4771, 0.1394, 0.6994], ["N", 0.1194, 0.663, 0.8445], ["O", 0.4468, 0.809, 0.6846], ["O", 0.0468, 0.0193, 0.9629], ["Ga", 0.1556, 0.2997, 0.8298], ["O", 0.8993, 0.9383, 0.6977], ["O", 0.852, 0.1714, 0.9608], ["O", 0.1469, 0.1168, 0.7676], ["N", 0.1677, 0.82, 0.6458], ["Ga", 0.338, 0.8328, 0.9418], ["O", 0.826, 0.0281, 0.9093], ["Ga", 0.077, 0.4196, 0.666], ["O", 0.3931, 0.7096, 0.8091], ["O", 0.1747, 0.3712, 0.9623], ["Ga", 0.3297, 0.1447, 0.7194], ["O", 0.208, 0.9622, 0.8629], ["O", 0.8352, 0.9963, 0.7547], ["O", 0.6534, 0.305, 0.962], ["O", 0.8429, 0.6524, 0.6428], ["O", 0.3295, 0.7853, 0.9048], ["O", 0.4005, 0.3043, 0.7445], ["O", 0.4654, 0.7147, 0.8602], ["O", 0.6909, 0.0147, 0.702], ["Ga", 0.3335, 0.521, 0.9462], ["O", 0.5599, 0.2351, 0.8593], ["Ga", 0.1474, 0.5638, 0.7309], ["Ga", 0.7416, 0.88, 0.7216], ["O", 0.9932, 0.4935, 0.6426], ["Ga", 0.9114, 0.9706, 0.9355], ["N", 0.0025, 0.2538, 0.692], ["O", 0.3265, 0.6485, 0.6409], ["O", 0.9856, 0.5149, 0.7486], ["O", 0.966, 0.4743, 0.9585], ["O", 0.4828, 0.4989, 0.6426], ["Ga", 0.4732, 0.3169, 0.8811], ["Ga", 0.6312, 0.9608, 0.6622], ["Ga", 0.4971, 0.6045, 0.8851], ["O", 0.5738, 0.3329, 0.9129], ["Y", 0.5512, 0.5182, 0.7298], ["O", 0.6066, 0.4455, 0.6902], ["O", 0.8489, 0.4285, 0.8244], ["O", 0.8024, 0.652, 0.9595], ["N", 0.6694, 0.6545, 0.9042], ["N", 0.063, 0.167, 0.8612], ["Ga", 0.7764, 0.487, 0.7906], ["O", 0.8863, 0.669, 0.7975], ["O", 0.5081, 0.9883, 0.9589], ["Ga", 0.8267, 0.2088, 0.7127], ["Ga", 0.697, 0.0307, 0.9381], ["Ga", 0.7376, 0.6228, 0.6756], ["O", 0.8137, 0.209, 0.752], ["O", 0.489, 0.975, 0.6422], ["O", 0.7121, 0.9413, 0.8054]]}, "structure_after_r2scan": {"lattice_angstrom": [[9.567, 5.524, 0.0], [-9.567, 5.524, 0.0], [0.0, 0.0, 46.487]], "sites_fractional": [["Ga", 0.9938, 0.4941, 0.6027], ["Ga", 0.1629, 0.8256, 0.6038], ["Ga", 0.9998, 0.9978, 0.6039], ["Ga", 0.1644, 0.3314, 0.6033], ["Ga", 0.3311, 0.6595, 0.6012], ["Ga", 0.3333, 0.1665, 0.6029], ["Ga", 0.4977, 0.4972, 0.6029], ["Ga", 0.6597, 0.8268, 0.6039], ["Ga", 0.4983, 0.9978, 0.6024], ["Ga", 0.6643, 0.3272, 0.6058], ["Ga", 0.8298, 0.6615, 0.6036], ["Ga", 0.8265, 0.1547, 0.6061], ["N", 0.1627, 0.6605, 0.5892], ["N", 0.3295, 0.9968, 0.5902], ["N", 0.1647, 0.1651, 0.5897], ["N", 0.3304, 0.4939, 0.5885], ["N", 0.4965, 0.8297, 0.5886], ["N", 0.5003, 0.3313, 0.5901], ["N", 0.6646, 0.6636, 0.5901], ["N", 0.8308, 0.9926, 0.5906], ["N", 0.6672, 0.162, 0.5902], ["N", 0.8284, 0.4946, 0.5897], ["N", 0.9985, 0.8304, 0.5904], ["N", 0.9929, 0.3245, 0.5912], ["Ga", 0.1662, 0.6662, 0.5475], ["Ga", 0.3328, 0.9996, 0.5479], ["Ga", 0.1664, 0.1666, 0.5478], ["Ga", 0.333, 0.499, 0.5471], ["Ga", 0.5, 0.8332, 0.5473], ["Ga", 0.5007, 0.3332, 0.5481], ["Ga", 0.6666, 0.6666, 0.5479], ["Ga", 0.833, 0.9992, 0.5483], ["Ga", 0.6675, 0.1666, 0.5483], ["Ga", 0.8321, 0.4989, 0.548], ["Ga", 0.9999, 0.8331, 0.5481], ["Ga", 0.9986, 0.3315, 0.5484], ["N", 0.0, 0.5, 0.5339], ["N", 0.1667, 0.8333, 0.5339], ["N", 0.0, 0.0, 0.5339], ["N", 0.1667, 0.3333, 0.5339], ["N", 0.3333, 0.6667, 0.5339], ["N", 0.3333, 0.1667, 0.5339], ["N", 0.5, 0.5, 0.5339], ["N", 0.6667, 0.8333, 0.5339], ["N", 0.5, 0.0, 0.5339], ["N", 0.6667, 0.3333, 0.5339], ["N", 0.8333, 0.6667, 0.5339], ["N", 0.8333, 0.1667, 0.5339], ["Ga", 0.0, 0.5, 0.4918], ["Ga", 0.1667, 0.8333, 0.4918], ["Ga", 0.0, 0.0, 0.4918], ["Ga", 0.1667, 0.3333, 0.4918], ["Ga", 0.3333, 0.6667, 0.4918], ["Ga", 0.3333, 0.1667, 0.4918], ["Ga", 0.5, 0.5, 0.4918], ["Ga", 0.6667, 0.8333, 0.4918], ["Ga", 0.5, 0.0, 0.4918], ["Ga", 0.6667, 0.3333, 0.4918], ["Ga", 0.8333, 0.6667, 0.4918], ["Ga", 0.8333, 0.1667, 0.4918], ["N", 0.1667, 0.6667, 0.4781], ["N", 0.3333, 1.0, 0.4781], ["N", 0.1667, 0.1667, 0.4781], ["N", 0.3333, 0.5, 0.4781], ["N", 0.5, 0.8333, 0.4781], ["N", 0.5, 0.3333, 0.4781], ["N", 0.6667, 0.6667, 0.4781], ["N", 0.8333, 1.0, 0.4781], ["N", 0.6667, 0.1667, 0.4781], ["N", 0.8333, 0.5, 0.4781], ["N", 0.0, 0.8333, 0.4781], ["N", 1.0, 0.3333, 0.4781], ["Ga", 0.1667, 0.6667, 0.436], ["Ga", 0.3333, 1.0, 0.436], ["Ga", 0.1667, 0.1667, 0.436], ["Ga", 0.3333, 0.5, 0.436], ["Ga", 0.5, 0.8333, 0.436], ["Ga", 0.5, 0.3333, 0.436], ["Ga", 0.6667, 0.6667, 0.436], ["Ga", 0.8333, 1.0, 0.436], ["Ga", 0.6667, 0.1667, 0.436], ["Ga", 0.8333, 0.5, 0.436], ["Ga", 0.0, 0.8333, 0.436], ["Ga", 1.0, 0.3333, 0.436], ["N", 0.0, 0.5, 0.4222], ["N", 0.1667, 0.8333, 0.4222], ["N", 0.0, 0.0, 0.4222], ["N", 0.1667, 0.3333, 0.4222], ["N", 0.3333, 0.6667, 0.4222], ["N", 0.3333, 0.1667, 0.4222], ["N", 0.5, 0.5, 0.4222], ["N", 0.6667, 0.8333, 0.4222], ["N", 0.5, 0.0, 0.4222], ["N", 0.6667, 0.3333, 0.4222], ["N", 0.8333, 0.6667, 0.4222], ["N", 0.8333, 0.1667, 0.4222], ["Ga", 0.0, 0.5, 0.3801], ["Ga", 0.1667, 0.8333, 0.3801], ["Ga", 0.0, 0.0, 0.3801], ["Ga", 0.1667, 0.3333, 0.3801], ["Ga", 0.3333, 0.6667, 0.3801], ["Ga", 0.3333, 0.1667, 0.3801], ["Ga", 0.5, 0.5, 0.3801], ["Ga", 0.6667, 0.8333, 0.3801], ["Ga", 0.5, 0.0, 0.3801], ["Ga", 0.6667, 0.3333, 0.3801], ["Ga", 0.8333, 0.6667, 0.3801], ["Ga", 0.8333, 0.1667, 0.3801], ["N", 0.1667, 0.6667, 0.3663], ["N", 0.3333, 1.0, 0.3663], ["N", 0.1667, 0.1667, 0.3663], ["N", 0.3333, 0.5, 0.3663], ["N", 0.5, 0.8333, 0.3663], ["N", 0.5, 0.3333, 0.3663], ["N", 0.6667, 0.6667, 0.3663], ["N", 0.8333, 1.0, 0.3663], ["N", 0.6667, 0.1667, 0.3663], ["N", 0.8333, 0.5, 0.3663], ["N", 0.0, 0.8333, 0.3663], ["N", 1.0, 0.3333, 0.3663], ["H", 0.3333, 1.0, 0.3444], ["H", 0.1667, 0.1667, 0.3444], ["H", 0.3333, 0.5, 0.3444], ["H", 0.5, 0.8333, 0.3444], ["H", 0.6667, 0.6667, 0.3444], ["H", 0.6667, 0.1667, 0.3444], ["H", 0.8333, 0.5, 0.3444], ["H", 0.0, 0.8333, 0.3444], ["H", 1.0, 0.3333, 0.3444], ["Ga", 0.9975, 0.5023, 0.9984], ["Ga", 0.1695, 0.8378, 0.9993], ["Ga", 0.0072, 0.0068, 0.0016], ["Ga", 0.1701, 0.3395, 0.0017], ["Ga", 0.3361, 0.6733, 0.0011], ["Ga", 0.3385, 0.1723, 0.9996], ["Ga", 0.5042, 0.5096, 0.0005], ["Ga", 0.6778, 0.8458, 0.9977], ["Ga", 0.503, 0.0021, 0.9998], ["Ga", 0.6664, 0.3329, 0.0005], ["Ga", 0.8322, 0.6694, 0.9992], ["Ga", 0.837, 0.1711, 0.0009], ["N", 0.1654, 0.6689, 0.0129], ["N", 0.3369, 0.0034, 0.0137], ["N", 0.1739, 0.1745, 0.0143], ["N", 0.3366, 0.5066, 0.0144], ["N", 0.5067, 0.8377, 0.0133], ["N", 0.5024, 0.3408, 0.0135], ["N", 0.6706, 0.6759, 0.0136], ["N", 0.8406, 0.007, 0.0144], ["N", 0.6683, 0.1669, 0.0141], ["N", 0.833, 0.5032, 0.0133], ["N", 0.0017, 0.8345, 0.0132], ["N", 0.0019, 0.3389, 0.0139], ["Ga", 0.1658, 0.6666, 0.0553], ["Ga", 0.334, 0.0003, 0.0556], ["Ga", 0.1681, 0.1678, 0.0561], ["Ga", 0.3341, 0.5009, 0.0561], ["Ga", 0.5018, 0.8343, 0.0554], ["Ga", 0.5001, 0.3342, 0.0556], ["Ga", 0.6676, 0.6685, 0.0555], ["Ga", 0.8337, 0.0004, 0.0559], ["Ga", 0.6666, 0.1662, 0.0559], ["Ga", 0.8335, 0.5007, 0.0554], ["Ga", 0.0001, 0.8327, 0.0555], ["Ga", 0.9999, 0.3342, 0.0558], ["N", 0.0, 0.5, 0.0696], ["N", 0.1667, 0.8333, 0.0696], ["N", 0.0, 0.0, 0.0696], ["N", 0.1667, 0.3333, 0.0696], ["N", 0.3333, 0.6667, 0.0696], ["N", 0.3333, 0.1667, 0.0696], ["N", 0.5, 0.5, 0.0696], ["N", 0.6667, 0.8333, 0.0696], ["N", 0.5, 0.0, 0.0696], ["N", 0.6667, 0.3333, 0.0696], ["N", 0.8333, 0.6667, 0.0696], ["N", 0.8333, 0.1667, 0.0696], ["Ga", 0.0, 0.5, 0.1117], ["Ga", 0.1667, 0.8333, 0.1117], ["Ga", 0.0, 0.0, 0.1117], ["Ga", 0.1667, 0.3333, 0.1117], ["Ga", 0.3333, 0.6667, 0.1117], ["Ga", 0.3333, 0.1667, 0.1117], ["Ga", 0.5, 0.5, 0.1117], ["Ga", 0.6667, 0.8333, 0.1117], ["Ga", 0.5, 0.0, 0.1117], ["Ga", 0.6667, 0.3333, 0.1117], ["Ga", 0.8333, 0.6667, 0.1117], ["Ga", 0.8333, 0.1667, 0.1117], ["N", 0.1667, 0.6667, 0.1255], ["N", 0.3333, 1.0, 0.1255], ["N", 0.1667, 0.1667, 0.1255], ["N", 0.3333, 0.5, 0.1255], ["N", 0.5, 0.8333, 0.1255], ["N", 0.5, 0.3333, 0.1255], ["N", 0.6667, 0.6667, 0.1255], ["N", 0.8333, 1.0, 0.1255], ["N", 0.6667, 0.1667, 0.1255], ["N", 0.8333, 0.5, 0.1255], ["N", 0.0, 0.8333, 0.1255], ["N", 1.0, 0.3333, 0.1255], ["Ga", 0.1667, 0.6667, 0.1676], ["Ga", 0.3333, 1.0, 0.1676], ["Ga", 0.1667, 0.1667, 0.1676], ["Ga", 0.3333, 0.5, 0.1676], ["Ga", 0.5, 0.8333, 0.1676], ["Ga", 0.5, 0.3333, 0.1676], ["Ga", 0.6667, 0.6667, 0.1676], ["Ga", 0.8333, 1.0, 0.1676], ["Ga", 0.6667, 0.1667, 0.1676], ["Ga", 0.8333, 0.5, 0.1676], ["Ga", 0.0, 0.8333, 0.1676], ["Ga", 1.0, 0.3333, 0.1676], ["N", 0.0, 0.5, 0.1814], ["N", 0.1667, 0.8333, 0.1814], ["N", 0.0, 0.0, 0.1814], ["N", 0.1667, 0.3333, 0.1814], ["N", 0.3333, 0.6667, 0.1814], ["N", 0.3333, 0.1667, 0.1814], ["N", 0.5, 0.5, 0.1814], ["N", 0.6667, 0.8333, 0.1814], ["N", 0.5, 0.0, 0.1814], ["N", 0.6667, 0.3333, 0.1814], ["N", 0.8333, 0.6667, 0.1814], ["N", 0.8333, 0.1667, 0.1814], ["Ga", 0.0, 0.5, 0.2235], ["Ga", 0.1667, 0.8333, 0.2235], ["Ga", 0.0, 0.0, 0.2235], ["Ga", 0.1667, 0.3333, 0.2235], ["Ga", 0.3333, 0.6667, 0.2235], ["Ga", 0.3333, 0.1667, 0.2235], ["Ga", 0.5, 0.5, 0.2235], ["Ga", 0.6667, 0.8333, 0.2235], ["Ga", 0.5, 0.0, 0.2235], ["Ga", 0.6667, 0.3333, 0.2235], ["Ga", 0.8333, 0.6667, 0.2235], ["Ga", 0.8333, 0.1667, 0.2235], ["N", 0.1667, 0.6667, 0.2372], ["N", 0.3333, 1.0, 0.2372], ["N", 0.1667, 0.1667, 0.2372], ["N", 0.3333, 0.5, 0.2372], ["N", 0.5, 0.8333, 0.2372], ["N", 0.5, 0.3333, 0.2372], ["N", 0.6667, 0.6667, 0.2372], ["N", 0.8333, 1.0, 0.2372], ["N", 0.6667, 0.1667, 0.2372], ["N", 0.8333, 0.5, 0.2372], ["N", 0.0, 0.8333, 0.2372], ["N", 1.0, 0.3333, 0.2372], ["H", 0.3333, 1.0, 0.2592], ["H", 0.1667, 0.1667, 0.2592], ["H", 0.3333, 0.5, 0.2592], ["H", 0.5, 0.8333, 0.2592], ["H", 0.6667, 0.6667, 0.2592], ["H", 0.6667, 0.1667, 0.2592], ["H", 0.8333, 0.5, 0.2592], ["H", 0.0, 0.8333, 0.2592], ["H", 1.0, 0.3333, 0.2592], ["Ga", 0.023, 0.7489, 0.8246], ["Ga", 0.5534, 0.2232, 0.8193], ["N", 0.311, 0.3676, 0.8062], ["Y", 0.4308, 0.94, 0.7213], ["O", 0.2473, 0.2207, 0.6936], ["O", 0.6258, 0.8101, 0.6432], ["Ga", 0.3549, 0.7961, 0.7786], ["Ga", 0.4742, 0.6526, 0.6665], ["O", 0.1723, 0.4133, 0.7416], ["O", 0.4986, 0.5486, 0.961], ["O", 0.3469, 0.0341, 0.9155], ["O", 0.8948, 0.6867, 0.8587], ["O", 0.0822, 0.93, 0.8117], ["Y", 0.8058, 0.8179, 0.7842], ["Ga", 0.2765, 0.967, 0.825], ["O", 0.5009, 0.4756, 0.8604], ["Ga", 0.3272, 0.8073, 0.656], ["Ga", 0.6644, 0.6933, 0.9429], ["O", 0.6388, 0.1355, 0.9149], ["O", 0.2056, 0.4602, 0.8538], ["O", 0.7842, 0.3458, 0.7013], ["Ga", 0.6959, 0.0507, 0.7752], ["Ga", 0.8524, 0.5112, 0.7255], ["O", 0.5199, 0.9411, 0.7618], ["O", 0.1903, 0.8534, 0.9592], ["O", 0.7187, 0.49, 0.7522], ["O", 0.7803, 0.8879, 0.8558], ["O", 0.4099, 0.9416, 0.8452], ["O", 0.3457, 0.1614, 0.9602], ["O", 0.8368, 0.4289, 0.8894], ["O", 0.0504, 0.9689, 0.9114], ["O", 0.2875, 0.2492, 0.8921], ["Y", 0.0159, 0.2173, 0.7643], ["N", 0.905, 0.661, 0.6974], ["Ga", 0.2756, 0.651, 0.8428], ["O", 0.1755, 0.9588, 0.6969], ["Ga", 0.0073, 0.6505, 0.6646], ["O", 0.3517, 0.4863, 0.6901], ["O", 0.6747, 0.1773, 0.802], ["O", 0.1693, 0.3429, 0.6437], ["Ga", 0.1939, 0.341, 0.7087], ["O", 0.9921, 0.2641, 0.8078], ["Ga", 0.5044, 0.1751, 0.9372], ["O", 0.3017, 0.0115, 0.7457], ["Ga", 0.3221, 0.2434, 0.7813], ["O", 0.0273, 0.014, 0.6445], ["O", 0.6313, 0.6975, 0.6918], ["Y", 0.781, 0.4779, 0.9323], ["Ga", 0.3341, 0.3427, 0.6607], ["O", 0.0331, 0.3332, 0.9081], ["O", 0.3758, 0.1351, 0.8052], ["O", 0.3318, 0.6811, 0.9608], ["O", 0.9817, 0.8406, 0.7507], ["N", 0.7174, 0.8768, 0.9562], ["Ga", 0.7898, 0.7495, 0.8742], ["O", 0.6194, 0.667, 0.8129], ["O", 0.593, 0.3983, 0.8058], ["Ga", 0.1799, 0.3516, 0.8875], ["Ga", 0.9406, 0.5389, 0.8593], ["Ga", 0.1824, 0.0001, 0.6589], ["O", 0.3209, 0.1737, 0.6431], ["O", 0.8102, 0.0991, 0.6461], ["Ga", 0.5731, 0.7985, 0.8266], ["O", 0.7896, 0.1766, 0.8583], ["O", 0.2973, 0.7278, 0.7418], ["Ga", 0.3353, 0.9251, 0.8814], ["Ga", 0.146, 0.9416, 0.7712], ["O", 0.6601, 0.7337, 0.747], ["Ga", 0.0009, 0.3394, 0.9449], ["Ga", 0.9973, 0.8496, 0.7121], ["Ga", 0.7005, 0.2425, 0.8822], ["O", 0.3376, 0.5094, 0.9074], ["O", 0.2299, 0.8446, 0.7921], ["Ga", 0.8698, 0.0702, 0.8697], ["O", 0.1249, 0.5755, 0.6902], ["Ga", 0.8396, 0.2629, 0.8225], ["O", 0.6581, 0.2936, 0.6433], ["Ga", 0.4914, 0.4841, 0.8201], ["Ga", 0.1938, 0.0114, 0.9402], ["Ga", 0.1441, 0.077, 0.8779], ["Ga", 0.6187, 0.2939, 0.6804], ["Ga", 0.9478, 0.0865, 0.6702], ["O", 0.4759, 0.1427, 0.6992], ["N", 0.1155, 0.6669, 0.8449], ["O", 0.4468, 0.8117, 0.6847], ["O", 0.0442, 0.0215, 0.9629], ["Ga", 0.1542, 0.3049, 0.8295], ["O", 0.8982, 0.9406, 0.6977], ["O", 0.8511, 0.1734, 0.9607], ["O", 0.1433, 0.118, 0.768], ["N", 0.1671, 0.8214, 0.646], ["Ga", 0.3365, 0.8367, 0.9413], ["O", 0.826, 0.0332, 0.9093], ["Ga", 0.0744, 0.4204, 0.6662], ["O", 0.3869, 0.7108, 0.8085], ["O", 0.173, 0.3745, 0.9622], ["Ga", 0.3294, 0.1482, 0.7195], ["O", 0.2086, 0.9703, 0.863], ["O", 0.8331, 0.0, 0.7547], ["O", 0.6525, 0.3075, 0.9619], ["O", 0.8427, 0.6542, 0.6429], ["O", 0.3276, 0.7884, 0.9045], ["O", 0.3983, 0.3072, 0.7445], ["O", 0.4632, 0.7201, 0.8598], ["O", 0.6911, 0.0183, 0.7019], ["Ga", 0.3309, 0.5241, 0.9457], ["O", 0.5565, 0.2383, 0.8596], ["Ga", 0.1462, 0.5665, 0.7308], ["Ga", 0.7409, 0.8838, 0.7218], ["O", 0.9922, 0.4952, 0.6426], ["Ga", 0.9093, 0.9728, 0.9353], ["N", 0.0013, 0.2557, 0.6922], ["O", 0.3261, 0.6509, 0.6409], ["O", 0.986, 0.5205, 0.7488], ["O", 0.9633, 0.4752, 0.9588], ["O", 0.4809, 0.4996, 0.6425], ["Ga", 0.4711, 0.3218, 0.8813], ["Ga", 0.6299, 0.9621, 0.6624], ["Ga", 0.4944, 0.6101, 0.8847], ["O", 0.5705, 0.3372, 0.9134], ["Y", 0.5511, 0.5211, 0.7302], ["O", 0.6053, 0.4482, 0.6903], ["O", 0.8463, 0.4318, 0.8247], ["O", 0.7986, 0.6522, 0.9595], ["N", 0.6659, 0.6597, 0.9039], ["N", 0.0628, 0.1735, 0.8613], ["Ga", 0.7736, 0.4908, 0.791], ["O", 0.8808, 0.6726, 0.7984], ["O", 0.5063, 0.99, 0.959], ["Ga", 0.8263, 0.2123, 0.7129], ["Ga", 0.6959, 0.0333, 0.9377], ["Ga", 0.7375, 0.6255, 0.6758], ["O", 0.8137, 0.2142, 0.7521], ["O", 0.4881, 0.9758, 0.6421], ["O", 0.7071, 0.9431, 0.8051]]}, "definitions": "The barrier for holes is the channel's valence edge less the insulator's, and that for electrons is the insulator's conduction edge less the channel's. By our own rule, the glass's valence edge passes over one filled level for every 20 anions, which in oxides usually puts it 0.2 to 0.7 eV under the highest, and with nitrogen can put it further. Its conduction edge passes over up to as many empty levels that are spread over fewer than ten atoms.", "run_times": ["r²SCAN and HSE06 on the channel's crystal (4 atoms): 11 s on 16 vCPUs (Intel Xeon).", "melt, quench and vibrations of the glass with PET-MAD, 6 runs (119 atoms): 2,063 to 3,114 s each on 4 vCPUs (AMD EPYC).", "r²SCAN relaxation of the glass in the DFT code, 6 runs (119 atoms): 244 to 648 s each on 16 vCPUs (Intel Xeon).", "levels of the glass in the DFT code, once with HSE06 and twice with dielectric-dependent PBE0, 6 runs (119 atoms): 579 to 1,473 s each on 16 vCPUs (Intel Xeon).", "melt and quench of the insulator on the channel with PET-MAD, 10 runs (303 atoms): 1,064 to 2,178 s each on 16 vCPUs (AMD EPYC).", "r²SCAN relaxation of the stack in the DFT code, 10 runs (393 atoms): 365 to 1,041 s each on 16 vCPUs (Intel Xeon)."]}